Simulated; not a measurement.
{"series": "Exchange of X in SiH3X with NH3, in the gas", "what_changes": "the ligand X", "about": "These values are gathered from the members' own records, and the series may have further members that aren't given here. A pair of members is compared in the methods that have both. The methods disagree on it if two put it in opposite orders, each by more than any stated margin, and it's otherwise too close to tell if one is within that margin. Signs are counted likewise. A percentage is null where the mean size is within the margin. Agreement between methods doesn't show that they're right.", "quantities": [{"quantity": "the reaction's enthalpy at 298 K, in kJ/mol", "methods_and_checks": ["Single points, in Gaussian bases, on PBE0-D3(BJ) structures, with shared vibrational and spin–orbit terms. CCSD(T) is in a triple-zeta basis, with MP2's correction to quadruple zeta. A member may never have been made. The check that follows covers only the members that are marked as within it. On 30 measured exchange enthalpies (nearly all the mean, per ligand, of replacing all of a centre's halides, methyls or hydrides with HF or water), ωB97M-V is off by a mean of 5 kJ/mol (11%), and passes the marks that were set beforehand."], "members": [{"member": "SiH4 (X = H)", "note": "It's within the check.", "ωB97M-V": -30.1, "PBE0-D3(BJ)": -25.5, "r²SCAN-D4": -31.5, "ωB97M(2)": -29.1, "CCSD(T)": -30.4}, {"member": "SiH3Me (X = Me)", "note": "It's within the check.", "ωB97M-V": -46.8, "PBE0-D3(BJ)": -42.6, "r²SCAN-D4": -46.8, "ωB97M(2)": -47.4, "CCSD(T)": -48.1}, {"member": "SiH3(SiH3) (X = SiH3, silyl)", "ωB97M-V": -48.3, "PBE0-D3(BJ)": -30.1, "r²SCAN-D4": -38.1, "ωB97M(2)": -48.7, "CCSD(T)": -45.3}, {"member": "SiH3Cl (X = Cl)", "note": "It's within the check.", "ωB97M-V": 43.7, "PBE0-D3(BJ)": 46.3, "r²SCAN-D4": 45.9, "ωB97M(2)": 42.9, "CCSD(T)": 42.3}, {"member": "SiH3(NMe2) (X = NMe2, dimethylamido)", "ωB97M-V": 3.6, "PBE0-D3(BJ)": 4.2, "r²SCAN-D4": 3.4, "ωB97M(2)": 4.4, "CCSD(T)": 4.6}, {"member": "SiH3(NEt2) (X = NEt2, diethylamido)", "ωB97M-V": -3.2, "PBE0-D3(BJ)": -2.5, "r²SCAN-D4": -4.6, "ωB97M(2)": -2.7, "CCSD(T)": -1.7}, {"member": "SiH3(NiPr2) (X = NiPr2, diisopropylamido)", "ωB97M-V": -6.1, "PBE0-D3(BJ)": -5.7, "r²SCAN-D4": -8.0, "ωB97M(2)": -6.5, "CCSD(T)": -6.0}, {"member": "SiH3(NsBu2) (X = NsBu2, di-sec-butylamido)", "ωB97M-V": -4.1, "PBE0-D3(BJ)": -3.8, "r²SCAN-D4": -6.4, "ωB97M(2)": -4.7, "CCSD(T)": -3.8}, {"member": "SiH3(NSi2H6) (X = NSi2H6, disilylamido)", "ωB97M-V": 14.3, "PBE0-D3(BJ)": 15.6, "r²SCAN-D4": 14.7, "ωB97M(2)": 15.4, "CCSD(T)": 16.8}], "agreement": {"margin": 4.0, "all methods": {"on_each_member's_sign": {"agree": 6, "disagree": 0, "too_close_to_tell": 3}, "on_each_pair's_order": {"agree": 32, "disagree": 0, "too_close_to_tell": 4}}, "PBE0-D3(BJ) against ωB97M-V": {"on_each_member's_sign": {"agree": 6, "disagree": 0, "too_close_to_tell": 3}, "on_each_pair's_order": {"agree": 32, "disagree": 0, "too_close_to_tell": 4}, "mean_difference": 3.66, "mean_absolute_difference_as_percent_of_the_mean_size": 16.4, "mean_absolute_difference_in_changes_between_members_as_percent_of_their_mean_size": 15.0}, "r²SCAN-D4 against ωB97M-V": {"on_each_member's_sign": {"agree": 7, "disagree": 0, "too_close_to_tell": 2}, "on_each_pair's_order": {"agree": 32, "disagree": 0, "too_close_to_tell": 4}, "mean_difference": 0.622, "mean_absolute_difference_as_percent_of_the_mean_size": 10.0, "mean_absolute_difference_in_changes_between_members_as_percent_of_their_mean_size": 10.8}, "ωB97M(2) against ωB97M-V": {"on_each_member's_sign": {"agree": 7, "disagree": 0, "too_close_to_tell": 2}, "on_each_pair's_order": {"agree": 32, "disagree": 0, "too_close_to_tell": 4}, "mean_difference": 0.0667, "mean_absolute_difference_as_percent_of_the_mean_size": 3.1, "mean_absolute_difference_in_changes_between_members_as_percent_of_their_mean_size": 2.6}, "CCSD(T) against ωB97M-V": {"on_each_member's_sign": {"agree": 6, "disagree": 0, "too_close_to_tell": 3}, "on_each_pair's_order": {"agree": 32, "disagree": 0, "too_close_to_tell": 4}, "mean_difference": 0.6, "mean_absolute_difference_as_percent_of_the_mean_size": 5.7, "mean_absolute_difference_in_changes_between_members_as_percent_of_their_mean_size": 5.4}}}, {"quantity": "the saddle point's enthalpy over the separate reactants at 298 K, in kJ/mol", "methods_and_checks": ["Single points, in Gaussian bases, on PBE0-D3(BJ) structures, with shared vibrational and spin–orbit terms. CCSD(T) is in a triple-zeta basis, with MP2's correction to quadruple zeta. A member may never have been made. The check that follows covers only the members that are marked as within it. A check on 9 measured activation energies (of β-hydride elimination from alkyls of B, Al and Ga, and of the decay of SiH4, Si2H6 and GeH4) missed its marks, as only 5 gave a saddle in PBE0. With ωB97M-V added for such saddles, 9 of the same cases give one, and ωB97M-V is off by a mean of 10 kJ/mol (6.3%), and most on Si2H6, whose saddle lies under its products. Its changes between like molecules are 83% off, and too few are clear for a verdict. Any complex of the two reactants isn't calculated here. Where a Lewis acid meets a base such as NH3 or H2O, the barrier from their complex can be higher by 100 kJ/mol or more."], "members": [{"member": "SiH4 (X = H)", "ωB97M-V": 171.7, "PBE0-D3(BJ)": 156.2, "r²SCAN-D4": 155.8, "ωB97M(2)": 179.0, "CCSD(T)": 181.3}, {"member": "SiH3Me (X = Me)", "ωB97M-V": 205.8, "PBE0-D3(BJ)": 192.3, "r²SCAN-D4": 191.7, "ωB97M(2)": 212.5, "CCSD(T)": 212.7}, {"member": "SiH3(SiH3) (X = SiH3, silyl)", "ωB97M-V": 156.2, "PBE0-D3(BJ)": 147.2, "r²SCAN-D4": 150.4, "ωB97M(2)": 163.5, "CCSD(T)": 167.0}, {"member": "SiH3Cl (X = Cl)", "ωB97M-V": 55.1, "PBE0-D3(BJ)": 47.3, "r²SCAN-D4": 49.2, "ωB97M(2)": 58.4, "CCSD(T)": 61.3}, {"member": "SiH3(NMe2) (X = NMe2, dimethylamido)", "ωB97M-V": 106.1, "PBE0-D3(BJ)": 92.1, "r²SCAN-D4": 91.2, "ωB97M(2)": 108.6, "CCSD(T)": 108.8}, {"member": "SiH3(NEt2) (X = NEt2, diethylamido)", "ωB97M-V": 105.4, "PBE0-D3(BJ)": 90.8, "r²SCAN-D4": 90.2, "ωB97M(2)": 108.6, "CCSD(T)": 108.7}, {"member": "SiH3(NiPr2) (X = NiPr2, diisopropylamido)", "ωB97M-V": 116.8, "PBE0-D3(BJ)": 103.6, "r²SCAN-D4": 103.1, "ωB97M(2)": 120.0, "CCSD(T)": 119.4}, {"member": "SiH3(NsBu2) (X = NsBu2, di-sec-butylamido)", "ωB97M-V": 116.5, "PBE0-D3(BJ)": 103.8, "r²SCAN-D4": 103.4, "ωB97M(2)": 120.2, "CCSD(T)": 119.6}, {"member": "SiH3(NSi2H6) (X = NSi2H6, disilylamido)", "ωB97M-V": 119.2, "PBE0-D3(BJ)": 104.8, "r²SCAN-D4": 105.5, "ωB97M(2)": 122.4, "CCSD(T)": 123.8}], "agreement": {"margin": 4.0, "all methods": {"on_each_member's_sign": {"agree": 9, "disagree": 0}, "on_each_pair's_order": {"agree": 32, "disagree": 0, "too_close_to_tell": 4}}, "PBE0-D3(BJ) against ωB97M-V": {"on_each_member's_sign": {"agree": 9, "disagree": 0}, "on_each_pair's_order": {"agree": 32, "disagree": 0, "too_close_to_tell": 4}, "mean_difference": -12.7, "mean_absolute_difference_as_percent_of_the_mean_size": 9.9, "mean_absolute_difference_in_changes_between_members_as_percent_of_their_mean_size": 5.7}, "r²SCAN-D4 against ωB97M-V": {"on_each_member's_sign": {"agree": 9, "disagree": 0}, "on_each_pair's_order": {"agree": 32, "disagree": 0, "too_close_to_tell": 4}, "mean_difference": -12.5, "mean_absolute_difference_as_percent_of_the_mean_size": 9.7, "mean_absolute_difference_in_changes_between_members_as_percent_of_their_mean_size": 8.0}, "ωB97M(2) against ωB97M-V": {"on_each_member's_sign": {"agree": 9, "disagree": 0}, "on_each_pair's_order": {"agree": 32, "disagree": 0, "too_close_to_tell": 4}, "mean_difference": 4.49, "mean_absolute_difference_as_percent_of_the_mean_size": 3.5, "mean_absolute_difference_in_changes_between_members_as_percent_of_their_mean_size": 4.3}, "CCSD(T) against ωB97M-V": {"on_each_member's_sign": {"agree": 9, "disagree": 0}, "on_each_pair's_order": {"agree": 32, "disagree": 0, "too_close_to_tell": 4}, "mean_difference": 5.53, "mean_absolute_difference_as_percent_of_the_mean_size": 4.3, "mean_absolute_difference_in_changes_between_members_as_percent_of_their_mean_size": 7.1}}}]}